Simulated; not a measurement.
{"material": "amorphous Si₇₇Ge₁₈Al₅ oxide", "family": "silicate glasses and oxynitrides", "design": {"base": "Si", "second": "Al", "second_percent": 5, "third": "Ge", "third_percent": 18, "fourth": null, "fourth_percent": 0, "nitrogen": 0}, "nominal_atomic_percent": {"Al": 1.68, "Ge": 6.05, "O": 66.39, "Si": 25.88}, "method": "One cell of this glass, which learned potentials quenched from the melt and DFT then relaxed. One cell's values scatter about the glass's. Springs kept the hot anions from pairing. So fast a quench leaves more disorder than a real glass has, and the composition may really crystallise or unmix. VASP then calculated the cells in r²SCAN+rVV10 at one k-point, without spin. A cell counts as relaxed if no force is over 0.15 eV/Å. A learned potential proposes how the ions follow a strain or a field, and directions in which it slides are pinned. That can leave one cell's modulus a fifth too high. The moduli are Voigt's averages, an upper bound. Neighbours are counted within 1.32 times the cation's usual distance to its three nearest anions, and their means are over the cations. The mean bond length averages each kind of bond's median. The formation energy is from the elements' crystals and molecules, whose runs had their own cutoff and k-meshes, with no correction. The electrons' responses are plain r²SCAN's. The spectrum is of independent electrons on a finer mesh, with the empty bands raised by HSE06's shift. Tauc's line is fitted where α is 30,000 to 100,000 per cm, and no gap is given where it ends well below the cells' lowest transitions. The index is at 633 nm, from ε∞ in a finite field, with that spectrum's dispersion.", "check_against_measurements": {"summary": "Against measurements on dense films and bulk glasses of oxides and oxynitrides, this method's mean error, and its root-mean-square error in a change, were: density 1% low and 5% (45 cases); Young's modulus 18% low and 21% (29 cases); index 1% high and 3% (34 cases); dielectric constant κ 3% low and 37% (76 cases); Tauc gap 13% low and 23% (31 cases, and 1 with no value). Over amorphous materials of all sorts, they were 1% high and 2% for 50 bond lengths, and 1% high and 13% for 53 coordination numbers. No formation energy or thermal conductivity was compared.", "properties": {"density": {"bar": "met", "least_change_taken_as_resolved": "12%"}, "Young's modulus": {"bar": "missed, with an error in a change of 21% (23% among films), against a bar of 11% and 64% for predicting no change", "least_change_taken_as_resolved": "26%"}, "refractive index": {"bar": "missed, with an error in a change of 4.1% among films, against a bar of 3.5% and 19% for predicting no change", "least_change_taken_as_resolved": "7%"}, "dielectric constant κ": {"bar": "missed, with an error in a change of 37% (45% among films), against a bar of 15% and 90% for predicting no change", "least_change_taken_as_resolved": "45%"}, "Tauc gap": {"bar": "missed, with an error in a change of 23%, against a bar of 9% and 39% for predicting no change", "least_change_taken_as_resolved": "26%"}, "mean bond length": {"bar": "missed, with an error in a change of 2.7% among films, against a bar of 2% and 22% for predicting no change", "least_change_taken_as_resolved": "4%"}, "mean coordination number": {"bar": "missed, with an error in a change of 13% (15% among films), against a bar of 10% and 69% for predicting no change", "least_change_taken_as_resolved": "17%"}}}, "atoms_in_the_cell": {"Al": 2, "Ge": 6, "O": 67, "Si": 26}, "density_g_per_cm3": 2.475, "youngs_modulus_gpa": 69.856, "mean_coordination": 4.0, "mean_bond_length_angstrom": 1.651, "formation_energy_ev_per_atom": -2.742, "bulk_modulus_gpa": 46.174, "shear_modulus_gpa": 27.991, "failures": [], "structure_from_the_learned_potential": {"cubic_cell_side_angstrom": 11.564, "positions_angstrom": {"Al": [[7.906, 3.755, 10.136], [9.232, 11.074, 2.997]], "Ge": [[10.463, 8.07, 3.226], [9.659, 8.666, 7.652], [6.494, 8.646, 0.32], [7.475, 8.217, 3.314], [1.776, 9.937, 6.442], [0.213, 2.155, 7.151]], "O": [[0.351, 8.418, 2.399], [3.408, 1.731, 4.54], [6.661, 7.834, 1.859], [10.521, 8.158, 0.112], [4.621, 10.546, 8.078], [3.847, 3.889, 3.146], [7.093, 9.399, 4.556], [4.086, 5.992, 10.562], [10.735, 8.106, 4.917], [3.352, 6.412, 2.41], [10.21, 10.69, 11.011], [1.564, 7.235, 0.481], [5.122, 3.661, 7.296], [9.349, 8.64, 9.361], [5.328, 0.466, 11.44], [7.104, 4.685, 11.334], [2.646, 3.927, 9.78], [0.352, 3.209, 11.127], [10.655, 10.862, 2.071], [6.778, 11.422, 9.294], [4.05, 8.123, 8.999], [0.252, 10.589, 5.942], [0.909, 9.839, 0.334], [2.987, 10.987, 5.744], [0.579, 0.779, 0.643], [10.387, 1.154, 6.877], [6.899, 10.082, 7.02], [5.275, 2.011, 9.322], [3.541, 1.618, 7.252], [8.083, 0.452, 1.999], [9.626, 10.336, 7.215], [7.379, 3.984, 8.541], [2.15, 2.131, 2.231], [4.743, 3.646, 0.083], [9.566, 2.189, 0.786], [4.958, 5.894, 4.427], [1.619, 3.678, 4.438], [1.321, 1.441, 6.033], [3.151, 11.493, 1.164], [0.635, 5.959, 5.529], [1.699, 8.291, 5.861], [9.585, 11.351, 4.68], [0.868, 2.174, 8.768], [9.591, 3.808, 10.294], [8.059, 9.345, 11.562], [11.118, 7.718, 7.374], [3.475, 10.331, 10.383], [2.456, 4.778, 0.624], [5.119, 9.636, 0.739], [6.919, 2.827, 1.612], [9.018, 9.089, 2.919], [11.444, 3.734, 6.508], [5.718, 5.183, 1.991], [6.833, 5.252, 6.261], [0.823, 5.667, 2.472], [9.869, 6.528, 2.707], [5.639, 6.027, 8.473], [7.468, 6.717, 4.196], [10.737, 4.38, 3.968], [8.364, 7.997, 6.682], [5.878, 7.71, 6.068], [2.501, 1.798, 11.029], [2.124, 9.807, 8.163], [7.472, 1.856, 10.918], [10.398, 4.509, 1.229], [6.145, 7.639, 10.522], [6.017, 1.017, 7.061]], "Si": [[1.539, 2.766, 10.12], [4.996, 2.124, 7.713], [0.344, 4.412, 5.11], [2.717, 2.844, 3.579], [4.462, 5.363, 2.992], [6.263, 6.349, 5.246], [6.088, 11.155, 7.839], [2.864, 1.044, 5.896], [10.347, 11.273, 6.1], [4.98, 6.944, 9.622], [8.024, 1.758, 1.058], [10.829, 5.218, 2.58], [0.453, 8.368, 0.766], [9.523, 9.206, 10.86], [3.559, 9.668, 8.916], [6.273, 4.748, 7.693], [3.537, 4.542, 11.006], [6.195, 1.045, 10.237], [11.321, 10.981, 0.633], [10.391, 3.41, 0.044], [6.126, 4.083, 0.878], [7.07, 8.808, 6.098], [2.051, 6.054, 1.503], [2.121, 1.173, 0.921], [0.289, 7.477, 5.927], [4.235, 10.856, 0.146]]}}, "structure_relaxed_by_dft": {"cubic_cell_side_angstrom": 11.542, "positions_angstrom": {"Al": [[7.899, 3.734, 10.111], [9.209, 11.044, 2.985]], "Ge": [[10.463, 8.071, 3.214], [9.637, 8.642, 7.642], [6.484, 8.631, 0.322], [7.469, 8.188, 3.31], [1.776, 9.916, 6.437], [0.207, 2.143, 7.137]], "O": [[0.379, 8.406, 2.387], [3.411, 1.737, 4.532], [6.648, 7.805, 1.856], [10.5, 8.152, 0.12], [4.609, 10.522, 8.061], [3.846, 3.889, 3.129], [7.068, 9.377, 4.541], [4.092, 5.979, 10.558], [10.721, 8.116, 4.908], [3.347, 6.413, 2.398], [10.192, 10.681, 10.969], [1.566, 7.217, 0.461], [5.082, 3.663, 7.293], [9.313, 8.612, 9.351], [5.322, 0.472, 11.445], [7.112, 4.68, 11.306], [2.659, 3.907, 9.756], [0.368, 3.203, 11.108], [10.626, 10.817, 2.053], [6.757, 11.404, 9.288], [4.027, 8.107, 8.992], [0.248, 10.564, 5.949], [0.916, 9.83, 0.31], [2.987, 10.96, 5.727], [0.569, 0.788, 0.655], [10.353, 1.15, 6.872], [6.892, 10.072, 7.005], [5.24, 2.006, 9.314], [3.512, 1.61, 7.243], [8.067, 0.44, 1.984], [9.596, 10.314, 7.212], [7.349, 3.95, 8.524], [2.136, 2.14, 2.23], [4.752, 3.63, 0.08], [9.556, 2.179, 0.777], [4.95, 5.889, 4.416], [1.62, 3.678, 4.433], [1.306, 1.429, 6.008], [3.139, 11.467, 1.191], [0.622, 5.951, 5.502], [1.71, 8.27, 5.852], [9.573, 11.32, 4.664], [0.873, 2.147, 8.753], [9.586, 3.793, 10.255], [8.042, 9.348, 0.014], [11.104, 7.708, 7.366], [3.477, 10.326, 10.376], [2.461, 4.754, 0.626], [5.111, 9.618, 0.757], [6.92, 2.833, 1.617], [9.002, 9.074, 2.913], [11.425, 3.726, 6.496], [5.714, 5.189, 1.978], [6.815, 5.229, 6.25], [0.819, 5.652, 2.456], [9.855, 6.527, 2.701], [5.631, 6.019, 8.459], [7.471, 6.69, 4.198], [10.711, 4.355, 3.946], [8.341, 7.974, 6.67], [5.859, 7.694, 6.061], [2.504, 1.774, 11.01], [2.108, 9.801, 8.164], [7.453, 1.87, 10.896], [10.364, 4.508, 1.211], [6.144, 7.639, 10.49], [5.998, 1.028, 7.053]], "Si": [[1.549, 2.749, 10.099], [4.965, 2.123, 7.705], [0.336, 4.405, 5.094], [2.716, 2.849, 3.572], [4.458, 5.365, 2.98], [6.254, 6.334, 5.24], [6.074, 11.138, 7.825], [2.853, 1.037, 5.877], [10.317, 11.245, 6.093], [4.97, 6.937, 9.607], [8.013, 1.755, 1.057], [10.802, 5.208, 2.565], [0.464, 8.358, 0.751], [9.5, 9.196, 10.84], [3.546, 9.656, 8.909], [6.252, 4.735, 7.682], [3.542, 4.526, 10.985], [6.171, 1.05, 10.229], [11.297, 10.963, 0.619], [10.381, 3.402, 0.033], [6.13, 4.086, 0.873], [7.053, 8.794, 6.087], [2.05, 6.041, 1.49], [2.114, 1.17, 0.933], [0.293, 7.467, 5.917], [4.226, 10.839, 0.169]]}}, "run_times": ["melt and quench on the learned potential PET-MAD-S 1.6 (with VASP's single points, to correct its pressure), 6 runs (101 to 102 atoms): 7,217 to 15,304 s each on 4 vCPUs (AMD EPYC).", "r²SCAN+rVV10 relaxation in VASP, 6 runs (101 to 102 atoms): 653 to 1,237 s each on 16 vCPUs (AMD EPYC, Intel Xeon).", "r²SCAN response to a field in VASP, 4 runs (101 atoms): 1,212 to 2,055 s each on 16 vCPUs (AMD EPYC, Intel Xeon).", "r²SCAN+rVV10 force constants in VASP, 4 runs (101 atoms): 1,040 to 1,743 s each on 16 vCPUs (AMD EPYC, Intel Xeon).", "r²SCAN+rVV10 elastic constants in VASP, 6 runs (101 to 102 atoms): 1,796 to 2,832 s each on 16 vCPUs (AMD EPYC).", "HSE06 levels in VASP, 4 runs (101 atoms): 211 to 394 s each on 16 vCPUs (AMD EPYC, Intel Xeon).", "r²SCAN optical spectrum in VASP, 4 runs (101 atoms): 497 to 812 s each on 16 vCPUs (AMD EPYC).", "r²SCAN response to a field in VASP (again, by damped steps, as the Born charges had missed their sum rule) (101 atoms): 4,266 s on 16 vCPUs (AMD EPYC)."]}